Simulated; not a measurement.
{"formula": "K2Li2US4", "space_group": "C2/m", "property": "magnetic ground state among collinear orders", "method": {"name": "r²SCAN", "program": "dft", "known_error": "On compounds of Ce, Yb and the actinides in our tests, it told rightly whether a magnet has a net moment or is an antiferromagnet in 29 of 41, and gave moments to 30 of 43 that have no magnetic order. Its competing phases and elements may have used any of our builds. Put on one zero, their energies agreed within 0.13 meV per atom in nine of ten, but about one magnetic run in fifty ended in another state."}, "notes": ["The moments are spins alone, and a site's is that within a sphere whose radius is about 0.4 of its atom's shortest bond.", "A label such as S1 counts that element's sites, in the structure's order.", "A partly filled 5f shell has several states in r²SCAN, and a calculation can end in one that is up to 0.1 eV per atom above the lowest, with another gap and another ranking of the magnetic orders.", "The moments on uranium are the spins alone, without the orbital moment, which opposes the spin and is usually as large or larger. The real moments on uranium, and their order, may be quite different, or they may vanish.", "r²SCAN puts the filled 5f levels of uranium too high and the empty ones too low, so the real gap may be much wider than r²SCAN's."], "caution": "Some of these results are doubtful; see the notes after them.", "structure": {"cell": {"a": 14.751, "b": 4.098, "c": 7.465, "beta": 110.52}, "sites": [["K", "4i", 0.1377, 0, 0.5625], ["Li", "4i", 0.3173, 0, 0.0111], ["U", "2a", 0, 0, 0], ["S", "4i", 0.1955, 0, 0.1685], ["S", "4i", 0.4828, 0, 0.2314]], "relaxed_in": "r²SCAN", "starting_structure": "a calculated one from the Alexandria database"}, "values": {"magnetic_order": "ferromagnetic", "kind_of_order_is_decided_in_this_method": false, "net_moment_μB_per_formula_unit": 2.0, "magnetisation_T": 0.11, "site_moments_μB": {"U": 1.93, "S1": -0.03, "S2": -0.04}, "list_of_orders": [{"order": "spins opposed in none of the U–U pairs at 4.10 Å, half at 7.47 Å and none at 7.65 Å", "energy_meV_per_magnetic_atom": -0.2}, {"order": "spins opposed in none of the U–U pairs at 4.10 Å, all at 7.47 Å and none at 7.65 Å", "energy_meV_per_magnetic_atom": -0.2}, {"order": "spins opposed in none of the U–U pairs at 4.10 Å, all at 7.47 Å and half at 7.65 Å", "energy_meV_per_magnetic_atom": -0.1}, {"order": "spins opposed in none of the U–U pairs at 4.10 Å, none at 7.47 Å and half at 7.65 Å", "energy_meV_per_magnetic_atom": -0.1}, {"order": "parallel spins", "energy_meV_per_magnetic_atom": 0}, {"order": "spins opposed in all of the U–U pairs at 4.10 Å, all at 7.47 Å and half at 7.65 Å", "energy_meV_per_magnetic_atom": 16.7}]}, "ground_state": {"method": "r²SCAN", "program": "dft", "energy_above_hull_meV_per_atom": null}, "notes_on_the_results": {"notes": ["By their coarse meshes of k-points, the list's energies can be several meV off.", "The magnetic order is undecided, since the lowest states are too close to rank with confidence. One of them has opposed spins and no net moment, and the values are for another.", "No state is clearly lower than this one, of those found from 11 collinear starts. The list's distances and energies, per U, are from rougher runs with fewer k-points, on the structure relaxed from parallel spins. With the full k-points, and relaxed only where that promised a gain, the best other state (spins opposed in none of the pairs at 4.10 Å, all at 7.47 Å and none at 7.65 Å) lies 0.1 meV per U lower. That is so slight that parallel spins are shown by convention. The list leaves out further states.", "The gap can differ in other magnetic orders that lie close in energy.", "The f electrons can settle in several states here, and a plain start needn't reach the lowest. So after a first relaxation and search of the magnetic orders, the DFT code searched for it, on coarse settings and with no symmetry imposed. The r²SCAN structure and order were then found again, starting from that search's orbitals, which have less symmetry than the structure that is given, as the final ones may. A lower state may still exist, as in a larger cell. The starts and orders that this record tells of are the second search's. Each search of the orbitals was also tried with a negligible U, of 10⁻⁶ eV, which can change where it ends. The crystal isn't compared with competing phases, since their orbitals weren't searched in that way. The ground state wasn't run with spin–orbit coupling."]}}